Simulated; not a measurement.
{"formula": "NaCaAlH6", "space_group": "F-43m", "property": "Bader charges", "method": {"name": "r²SCAN, with Bader's analysis of the density", "program": "our DFT code", "known_error": "In our tests on over 100 crystals, our DFT code's and VASP's mean charges of an element differed by 0.01 e in the median, and by about 0.3 e at most, in perchlorates, where our DFT code's match a calculation with all the electrons."}, "notes": ["A Bader charge is not an oxidation state: in a salt it's usually smaller, and in an alloy it also counts how the atoms share the space.", "Our own script averages the atoms' charges, and gives any maximum of the density on a bond between two like atoms of a non-metal or metalloid to those atoms.", "The remaining notes are on the crystal's structure and ground state.", "The gap in r²SCAN is typically 20 to 30% too narrow, by our tests."], "structure": {"cell": {"a": 7.141}, "sites": [["Na", "4a", 0, 0, 0], ["Ca", "4b", 0.5, 0.5, 0.5], ["Al", "4c", 0.25, 0.25, 0.25], ["H", "24g", 0.0088, 0.25, 0.25]], "relaxed_in": "r²SCAN", "starting_structure": "a calculated one, made by putting other elements into a structure from the Materials Project or the Crystallography Open Database and relaxing it with the learned potential PET-OMat"}, "values": {"mean_charges_e": {"Na": 0.87, "Ca": 1.52, "Al": 2.36, "H": -0.79}, "mean_basin_volumes_Å3": {"Na": 8.7, "Ca": 13.5, "Al": 4.1, "H": 10.8}}, "ground_state": {"method": "r²SCAN", "program": "our DFT code", "energy_above_hull_meV_per_atom": 20, "magnetic_order": "none"}, "run_times": {"this_property": ["Our DFT code, r²SCAN single point with Bader charges (9 atoms, 432 k-points): 6 s on 4 vCPUs (Intel Xeon)."]}}